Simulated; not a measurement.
{"formula": "LiBaGe2", "space_group": "Pnma", "property": "phonon-limited electrical resistivity", "method": {"name": "Harmonic phonons and their coupling to the electrons by linear response in r²SCAN, without spin–orbit coupling, and then the Boltzmann equation, whose result our own script scales to the converged plasma energy", "program": "dft", "known_error": "In our tests it gave 0.35 to 1.6 times the measured resistivities of 37 compounds, and typically 0.85 times."}, "notes": ["The mesh of phonons stands for a supercell 12 Å wide. The electrons' smearing of 0.4 eV, with which the phonons were calculated, can hide a weak charge-density wave. For the sums over the Fermi surface, the phonons and their coupling were interpolated onto a much denser mesh.", "The resistivity that is given without an axis is the inverse of the conductivity's mean over directions, the mean free path is a mean too, and the plasma energy a root mean square.", "In our tests on 20 superconductors, λ in r²SCAN was typically 1.5 times the value inferred from experiment."], "caution": "Some of these results are doubtful; see the notes after them.", "values": {"resistivity_300K_microohm_cm": 35, "resistivity_by_axis_300K_microohm_cm": {"a": 22, "b": 26, "c": 360}, "resistivity_rise_300K_percent_per_K": 0.36, "resistivity_77K_microohm_cm": 5.5, "resistivity_of_8nm_wire_along_best_of_three_axes_300K_microohm_cm": 50, "current_weighted_mean_free_path_300K_nm": 12, "drude_lifetime_300K_fs": 17, "electronic_thermal_conductivity_by_wiedemann_franz_300K_W_per_m_K": 21, "plasma_energy_eV": 2.9, "plasma_energy_by_axis_eV": {"a": 3.6, "b": 3.4, "c": 0.85}, "root_mean_square_fermi_speed_1e6_m_per_s": 0.64, "states_of_both_spins_at_fermi_level_per_eV_per_atom": 0.2, "electron_phonon_coupling_lambda": 0.22, "transport_electron_phonon_coupling": 0.24, "phonon_energy_below_which_half_of_the_transport_coupling_lies_meV": 13, "phonon_energy_below_which_half_of_the_resistivity_at_77K_lies_meV": 12}, "structure": {"cell": {"a": 7.424, "b": 4.649, "c": 11.908}, "sites": [["Li", "4c", 0.1153, 0.25, 0.0636], ["Ba", "4c", 0.134, 0.25, 0.36], ["Ge", "4c", 0.0348, 0.25, 0.8393], ["Ge", "4c", 0.2021, 0.25, 0.6537]], "relaxed_in": "r²SCAN", "starting_structure": "a calculated one from the Materials Project"}, "ground_state": {"method": "r²SCAN", "program": "dft", "energy_above_hull_meV_per_atom": 0, "magnetic_order": "none"}, "notes_on_the_results": {"notes": ["The density of states is averaged over much less than 0.1 eV, and a mean over that range differs from it.", "In μΩ cm, the resistivity is 1207 times the transport coupling, λ_tr, over the square of the plasma energy in eV, times 0.95 for how fully 300 K excites the phonons, and times 1.03 for the rest: the current favours the states that scatter least, and the bands change within kT of the Fermi level. The rise with temperature and the value at 77 K are by Ziman's formula, which at 77 K lay 10 to 80% above the full Boltzmann equation in our tests.", "The wire is a square one along a, the best of three directions at right angles, whose walls scatter every electron diffusely. Wires in other directions may differ: in our two tests on cubic metals, they gave up to 7% more in NiAl, and about twice as much in ReO₃.", "The mean free path isn't scaled to the converged plasma energy, and its convergence with the mesh for the Fermi surface wasn't checked. With an eighth of the points on the mesh for the Fermi surface, the resistivity comes out within 1%, and the wire's differs by under 1%. The full mesh's density of states is within 3% of the converged one. The phonons' own mesh wasn't refined. At q = (0, 0, 0.5), q = (0, 0.5, 0.5), q = (0.5, 0, 0), q = (0.5, 0, 0.5), q = (0.5, 0.5, 0) and q = (0.5, 0.5, 0.5) in the reciprocal axes of the cell that is given, where a distortion would double the primitive cell, the phonons are merely interpolated, so an instability there could be missed."]}, "run_times": {"this_property": ["r²SCAN single point (16 atoms, 24 k-points): 11 s on 4 vCPUs (Intel Xeon).", "r²SCAN single point (16 atoms, 210 k-points): 14 s on 16 vCPUs (Intel Xeon).", "r²SCAN relaxation (16 atoms, 96 k-points, 2 steps): 8 s on 16 vCPUs (AMD EPYC).", "r²SCAN DFPT electron–phonon coupling with its ground state, Boltzmann resistivity and Eliashberg equations (16 atoms, 108 k-points, 4-point q-mesh, 2,048-point fine k- and q-mesh): 2.0 h on 60 vCPUs (Intel Xeon).", "Together these used 123 vCPU-hours."]}}